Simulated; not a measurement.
{"formula": "Ba2LaMoO6", "space_group": "P2_1/c", "property": "Bader charges", "method": {"name": "r²SCAN+U (U = 2.7 eV on Mo), with Bader's analysis of the density", "program": "our DFT code", "known_error": "In our tests on over 100 crystals, our DFT code's and VASP's mean charges of an element differed by 0.01 e in the median, and by about 0.3 e at most, in perchlorates, where our DFT code's match a calculation with all the electrons."}, "notes": ["A Bader charge is not an oxidation state: in a salt it's usually smaller, and in an alloy it also counts how the atoms share the space.", "Our own script averages the atoms' charges, and gives any maximum of the density on a bond between two like atoms of a non-metal or metalloid to those atoms.", "The remaining notes are on the crystal's structure and ground state.", "The gap in r²SCAN+U may be too narrow, but a U on Mo or W can also open a gap in a crystal that is really a metal.", "r²SCAN+U can choose the wrong magnetic order, or give one to a crystal that really has none.", "A U can give moments to a compound with one d electron that really has none, as it does the metal SrVO₃, and VO₂, whose ions really pair."], "structure": {"cell": {"a": 6.107, "b": 6.054, "c": 10.586, "beta": 125.17}, "sites": [["Ba", "4e", 0.2518, 0.0155, 0.7494], ["La", "2a", 0, 0, 0], ["Mo", "2d", 0.5, 0, 0.5], ["O", "4e", 0.2113, 0.0076, 0.2703], ["O", "4e", 0.2775, 0.7065, 0.032], ["O", "4e", 0.3361, 0.246, 0.5307]], "relaxed_in": "r²SCAN+U (U = 2.7 eV on Mo)", "starting_structure": "a calculated one from the Alexandria database"}, "values": {"mean_charges_e": {"Ba": 1.58, "La": 2.08, "Mo": 2.67, "O": -1.32}, "mean_basin_volumes_Å3": {"Ba": 23.6, "La": 17.6, "Mo": 9.3, "O": 14.3}}, "ground_state": {"method": "r²SCAN+U", "program": "our DFT code", "energy_above_hull_meV_per_atom": 19, "magnetic_order": "ferromagnetic"}, "run_times": {"this_property": ["Our DFT code, r²SCAN+U single point with Bader charges (20 atoms, 120 k-points, spin-polarised): 41 s on 16 vCPUs (AMD EPYC)."]}}